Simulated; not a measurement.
{"formula": "TlSO2Cl", "space_group": "P2_1", "property": "orbital make-up of the electronic states", "method": {"name": "r²SCAN+rVV10, with Löwdin's projections of the states", "program": "our DFT code", "known_error": "In our tests on 61 crystals, our DFT code and VASP agreed within 0.05 eV on a centre and 1 point on a share nine times in ten, but another choice of orbitals often changes a share by 10 to 60% of itself, and typically moves a centre by 0.1 eV, or by 0.3 for an early metal's d and 0.7 for a metal's p."}, "notes": ["Our DFT code projects the states on free atoms' orbitals, made orthogonal by Löwdin's method, and our own script averages over energy, so counts and shares are approximate.", "A shell's centre is the mean energy of the middle 80% of its filled states, over all its element's atoms, and its marks are the means around their 10% and 90% points. Its count includes its share of the bonds, so a formally empty shell has one too.", "What a shell has below the lowest energy that is counted, as in the 2s bands of N, O and F, is left out, so its count can be short.", "Energies are from the valence-band top, and states are counted down to −12 eV, or −17 for Tl 6s. A shell may have gaps between its marks, so its centre is a mean and needn't be a level. Weight in a distant band can pull a mark far out, and the centre too.", "The shares of the highest filled and the lowest empty state are means over any states that are degenerate with them. Those within 0.3 eV can differ, since a flatter band nearby can outweigh that state.", "The rest of the states lies in shells that aren't named, such as most elements' outer s, or in no orbital, as between the atoms.", "These states are calculated without spin–orbit coupling, which would split Tl 6p.", "The remaining notes are on the crystal's structure and ground state.", "The gap in r²SCAN+rVV10 is typically 20 to 30% too narrow, by our tests."], "caution": "The crystal's structure or ground state is in some doubt; see the notes after the results.", "values": {"filled_shells": {"Tl 6s": {"electrons_per_atom": 2.0, "centre_eV": -2.57, "lower_mark_eV": -4.4, "upper_mark_eV": -0.2}, "Tl 6p": {"electrons_per_atom": 0.5, "centre_eV": -2.53, "lower_mark_eV": -6.4, "upper_mark_eV": -0.7}, "S 3p": {"electrons_per_atom": 2.3, "centre_eV": -5.68, "lower_mark_eV": -7.1, "upper_mark_eV": -2.0}, "Cl 3p": {"electrons_per_atom": 5.4, "centre_eV": -1.54, "lower_mark_eV": -3.7, "upper_mark_eV": -0.3}, "O 2p": {"electrons_per_atom": 4.7, "centre_eV": -3.8, "lower_mark_eV": -6.9, "upper_mark_eV": -1.4}}, "shares_within_0.3_eV_of_the_valence_band_top_percent": {"Cl 3p": 47, "Tl 6s": 31, "O 2p": 13, "S 3p": 2, "Tl 6p": 2, "the rest": 5}, "shares_within_0.3_eV_of_the_conduction_band_bottom_percent": {"S 3p": 46, "O 2p": 31, "Cl 3p": 11, "Tl 6p": 6, "the rest": 5}, "shares_of_the_highest_filled_state_percent": {"Cl 3p": 44, "Tl 6s": 32, "O 2p": 15, "S 3p": 2, "Tl 6p": 1, "the rest": 6}, "shares_of_the_lowest_empty_state_percent": {"S 3p": 41, "O 2p": 29, "Tl 6p": 13, "Cl 3p": 10, "the rest": 7}}, "structure": {"cell": {"a": 5.057, "b": 6.626, "c": 7.584, "beta": 115.39}, "sites": [["Tl", "2a", 0.1201, 0, 0.2754], ["S", "2a", 0.3993, 0.0801, 0.8755], ["Cl", "2a", 0.3485, 0.7716, 0.6584], ["O", "2a", 0.1179, 0.0677, 0.8853], ["O", "2a", 0.4152, 0.2431, 0.7512]], "relaxed_in": "r²SCAN+rVV10", "starting_structure": "a calculated one, made by putting other elements into a structure from the Materials Project or the Crystallography Open Database and relaxing it with the learned potential PET-OMat"}, "ground_state": {"method": "r²SCAN+rVV10", "program": "our DFT code", "energy_above_hull_meV_per_atom": 71, "magnetic_order": "none"}, "notes_on_the_results": {"notes": ["The remaining notes are on the crystal's structure and ground state.", "The crystal's relaxation moved far from the starting structure."]}, "run_times": {"this_property": ["Our DFT code, r²SCAN+rVV10 single point with density of states (10 atoms, 80 k-points, 864-point k-mesh for the density of states): 54 s on 16 vCPUs (Intel Xeon)."]}}